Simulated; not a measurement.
{"formula": "Co23B6", "space_group": "Fm-3m", "property": "relaxed structure and formation energy", "method": {"name": "r²SCAN", "program": "dft", "known_error": "On magnetic metals in our tests, it missed measured formation enthalpies by 0.08 eV per atom and volumes by 2% on average."}, "notes": ["A learned potential took the relaxation's first steps, and DFT finished it. No distortion of lower symmetry was looked for, except any that an order of spins or orbitals brings, so the crystal may be unstable against one.", "The hull is built from a list of measured and predicted phases of these elements, in the same method. Most of those were relaxed by a learned potential and then loosely by DFT, which in a few left the potential's cell as it was.", "In our tests the cohesive energies of 22 transition metals missed by 0.4 eV per atom on average, and a compound carries its elements' errors in proportion.", "The states at the Fermi level are averaged over about 0.1 eV.", "A label such as Co1 counts that element's sites, in the structure's order.", "Our list of phases has no other structure of this formula, so none was compared.", "r²SCAN puts the magnetic metals Cr, Fe and Co too low in energy beside many of their compounds, so one that has been made can seem unstable, most of all where that element is among its competing phases. In our tests, the formation energies of CoSb, Co₂P, Zr₂Co, HfCo₂, FeGe, FeSi and Cr₃Si lay about 0.1 to 0.2 eV per atom above measured ones, but those of Pt's alloys with Cr or Fe (CrPt₃, FePt, FePt₃ and Fe₃Pt) lay about as far below.", "r²SCAN can give a metal moments that are too large, or that the real one lacks, and can choose the wrong order."], "structure": {"cell": {"a": 10.373}, "sites": [["Co", "4a", 0, 0, 0], ["Co", "8c", 0.25, 0.25, 0.25], ["Co", "32f", 0.3798, 0.3798, 0.3798], ["Co", "48h", 0, 0.1706, 0.1706], ["B", "24e", 0.2759, 0, 0]], "relaxed_in": "r²SCAN", "before_relaxation": {"source": "a measured one from the Crystallography Open Database", "space_group": "Fm-3m", "cell": {"a": 10.462}, "sites": [["Co", "4a", 0, 0, 0], ["Co", "8c", 0.25, 0.25, 0.25], ["Co", "32f", 0.3806, 0.3806, 0.3806], ["Co", "48h", 0, 0.1695, 0.1695], ["B", "24e", 0.2756, 0, 0]]}}, "values": {"formation_energy_eV_per_atom": -0.085, "energy_above_hull_meV_per_atom": 34, "cohesive_energy_eV_per_atom": 5.11, "band_gap_eV": 0.0, "states_at_fermi_level_per_eV_per_atom": 0.78, "unenhanced_sommerfeld_coefficient_mJ_per_K2_per_mol_of_atoms": 1.85, "density_g_per_cm3": 8.45, "volume_Å3_per_atom": 9.62, "magnetic_order": "ferromagnetic", "kind_of_order_is_decided_in_this_method": true, "net_moment_μB_per_formula_unit": 34.59, "dimensions_of_bonding": 3, "is_polar": false, "nearest_neighbours_Å": {"Co–B": 2.07, "Co–Co": 2.33}, "neighbours": {"Co1": "12 Co at 2.50 Å", "Co2": "16 Co (4 at 2.33 and 12 at 2.84 Å)", "Co3": "3 B at 2.07 Å and 10 Co (1 at 2.33, 3 at 2.49 and 6 at 2.56 Å)", "Co4": "2 B at 2.08 Å (153° apart) and 12 Co at 2.33 to 2.84 Å", "B": "8 Co (4 at 2.07 and 4 at 2.08 Å) [BCo₈ square antiprism]"}, "lowest_mixture_of_other_formulas": [{"formula": "Co", "share_of_atoms": 0.586}, {"formula": "CoB", "space_group": "Pnma", "share_of_atoms": 0.414, "formation_energy_eV_per_atom": -0.287, "structure_is_from": "the Materials Project"}], "energy_above_that_mixture_meV_per_atom": 34}, "measured": ["Measured at an unlisted temperature: a = 10.462 Å (Kotzott et al., Journal of Solid State Chemistry, 2008; COD 1511591). The relaxed volume is 2.5% smaller. In the measured cell, the relaxed fractional coordinates put every atom within 0.02 Å of its measured place.", "Measured: volume 9.87 Å³/atom (diffraction)."], "notes_on_the_results": {"notes": ["The formation energy is relative to ferromagnetic fcc Co (lower in r²SCAN than its usual form) and α-rhombohedral B.", "The relaxed crystal is itself among the listed phases, one from the Materials Project, and the Materials Project or the COD lists a sample in its space group."]}, "run_times": {"relaxation_and_ground_state": ["r²SCAN single point, 2 runs (29 atoms): 17 s (6×6×6 k-mesh, light settings) and 50 s (4×4×4 k-mesh, spin-polarised) on 4 vCPUs (AMD EPYC).", "r²SCAN single point, 11 runs (spin-polarised): from 16 s to 3.5 min (both of those: 29 atoms, 6×6×6 k-mesh, light settings) on 16 vCPUs (AMD EPYC), summing to 13 min.", "r²SCAN single point (29 atoms, 6×6×6 k-mesh, spin-polarised, light settings): 24 min on 32 vCPUs (AMD EPYC).", "r²SCAN relaxation, 2 runs (29 atoms, 5×5×5 k-mesh, spin-polarised, 6 steps): 67 s to 2.5 min each on 16 vCPUs (AMD EPYC).", "r²SCAN single point, with its SCF unconverged (29 atoms, 6×6×6 k-mesh, spin-polarised, light settings): 39 min on 16 vCPUs (AMD EPYC).", "r²SCAN single point with band energies (29 atoms, 7×7×7 k-mesh, bands at 47 k-points, spin-polarised): 82 s on 16 vCPUs (AMD EPYC).", "Together these used 28 vCPU-hours."]}}